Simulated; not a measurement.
{"formula": "Ag12SnTe7", "space_group": "R-3", "property": "Mössbauer parameters", "of": {"nucleus": "119Sn"}, "method": {"name": "r²SCAN+rVV10", "program": "dft", "known_error": "In our tests its isomer shifts missed 27 measured ones by 0.12 mm/s on average, and its splittings were typically a quarter off, and too large for tin(II)."}, "notes": ["The parameters are for atoms at rest. Velocities are for the γ ray of 23.87 keV. The splitting has the sign of eQVzz, for the excited level's tabulated quadrupole moment Q of −132 mb (Stone, IAEA, INDC(NDS)-0833, 2021).", "The isomer shift is against CaSnO₃ or SnO₂, from the density at the nucleus by a straight line that is fitted to the measured shifts of 27 sites. How well it ranks similar crystals hasn't been tested.", "Spin–orbit coupling is left out, which can move the gradients at and beside Sn and Te. In our tests it moved some heavy elements' by next to nothing, and Bi's in Bi₂Se₃ by over half.", "The remaining notes are on the crystal's structure and ground state.", "r²SCAN+rVV10 puts Cu's and Ag's filled d levels too high, so such a compound's gap is typically 0.6 to 1.1 eV too narrow, and can close."], "values": {"sites": {"Sn": {"isomer_shift_mm_per_s": 3.41, "quadrupole_splitting_mm_per_s": 0.03, "Vzz_1e21_V_per_m2": -0.37, "asymmetry": 0, "Vzz_axis": "along c"}}}, "structure": {"cell": {"a": 12.752, "c": 10.32}, "sites": [["Ag", "18f", 0.0316, 0.2642, 0.262], ["Ag", "18f", 0.0916, 0.244, 0.5607], ["Sn", "3a", 0, 0, 0], ["Te", "3b", 0, 0, 0.5], ["Te", "18f", -0.0028, 0.7992, 0.1766]], "relaxed_in": "r²SCAN+rVV10", "starting_structure": "a calculated one from the Alexandria database"}, "ground_state": {"method": "r²SCAN+rVV10", "program": "dft", "energy_above_hull_meV_per_atom": 80, "magnetic_order": "none"}, "notes_on_the_results": {"notes": ["By Löwdin's projections, Sn's valence shell holds 1.85 s and 1.98 p electrons, of which the p orbital along the axis of Vzz holds 0.66 electrons, and the two across it 0.66 each on average. These counts move charge from anions to cations, so they compare only between sites with like neighbours, and to about 0.03 electron. In our tests an imbalance of under 0.2 electron followed the gradient poorly. In a few test crystals an s electron was worth about +3.6 mm/s of shift, and a p electron −0.4."]}, "run_times": {"this_property": ["r²SCAN+rVV10 single point with electric field gradients (20 atoms, 100 k-points): 25 s on 16 vCPUs (Intel Xeon).", "r²SCAN+rVV10 single point (20 atoms, 100 k-points): 19 s on 16 vCPUs (AMD EPYC).", "Together these used 12 vCPU-minutes."]}}